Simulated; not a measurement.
{"formula": "CsRb2NpF8", "space_group": "I-4m2", "property": "relaxed structure and formation energy", "method": {"name": "r²SCAN+U (U = 1 eV on Np)", "program": "dft", "known_error": "On 18 oxides and halides of Np and Pu in our tests, each left out of the fit of its elements' energies, it missed measured formation enthalpies by 0.04 eV per atom on average, but, partly against estimated enthalpies, it put some halides 0.05 to 0.27 too low."}, "notes": ["A learned potential took the relaxation's first steps, and DFT finished it. No distortion of lower symmetry was looked for, except any that an order of spins or orbitals brings, so the crystal may be unstable against one.", "The values with spin–orbit coupling rest on a further run, with no atom moved and the spins started along c. All the others leave it out.", "The hull is built from a list of measured and predicted phases of these elements, in the same method. Most of those were relaxed by a learned potential and then loosely by DFT, which in a few left the potential's cell as it was.", "The energies of the metals with a U, and of O₂, F₂ and Cl₂, each have a shift that is fitted to measured formation enthalpies.", "In our tests on halides, partly against estimated enthalpies, the method favoured trivalent Np too much, by up to 0.25 eV per atom, which bears on the energy above the hull.", "A label such as Rb1 counts that element's sites, in the structure's order.", "The formation energy is relative to bcc Cs, bcc Rb, Np's fitted energy and F₂'s fitted energy.", "Our list of phases has no other structure of this formula, so none was compared.", "The moments on neptunium are the spins alone, without the orbital moment, which opposes the spin and is usually as large or larger. The real moments on neptunium, and their order, may be quite different, or they may vanish.", "Neptunium has no stable isotope, so this crystal is radioactive.", "The formation energy isn't corrected for spin–orbit coupling.", "In our tests on NpO₂ and PuO₂, the gap in r²SCAN+U was 0.9 to 1.4 eV too narrow (against the measured gaps in McCleskey et al., J. Appl. Phys. 113, 013515, 2013).", "r²SCAN+U can choose the wrong magnetic order, or give one to a crystal that really has none."], "caution": "Some of these results are doubtful; see the notes after them.", "structure": {"cell": {"a": 6.206, "c": 12.552}, "sites": [["Cs", "2a", 0, 0, 0], ["Rb", "2b", 0, 0, 0.5], ["Rb", "2c", 0, 0.5, 0.25], ["Np", "2d", 0, 0.5, 0.75], ["F", "16j", 0.202, 0.2926, 0.6497]], "relaxed_in": "r²SCAN+U (U = 1 eV on Np)", "before_relaxation": {"source": "a calculated one from the Alexandria database", "space_group": "I-4m2", "cell": {"a": 6.284, "c": 12.684}, "sites": [["Cs", "2a", 0, 0, 0], ["Rb", "2b", 0, 0, 0.5], ["Rb", "2c", 0, 0.5, 0.25], ["Np", "2d", 0, 0.5, 0.75], ["F", "16j", 0.201, 0.2944, 0.6494]]}}, "values": {"formation_energy_eV_per_atom": -3.341, "energy_above_hull_meV_per_atom": 6, "band_gap_eV": 1.62, "gap_is_direct": true, "least_direct_gap_eV": 1.62, "density_g_per_cm3": 4.76, "volume_Å3_per_atom": 20.15, "magnetic_order": "ferromagnetic", "kind_of_order_is_decided_in_this_method": false, "net_moment_μB_per_formula_unit": 2.0, "band_gap_with_spin_orbit_eV": 1.56, "dimensions_of_bonding": 3, "is_polar": false, "nearest_neighbours_Å": {"Np–F": 2.19, "Rb–F": 2.88, "Cs–F": 2.93}, "neighbours": {"Cs": "8 F at 2.93 Å [distorted CsF₈ cube]", "Rb1": "8 F at 2.90 Å [distorted RbF₈ cube]", "Rb2": "8 F at 2.88 Å [distorted RbF₈ cube]", "Np": "8 F at 2.19 Å [NpF₈ cube]", "F": "1 Np at 2.19 Å, 2 Rb at 2.88 and 2.90 Å and 1 Cs at 2.93 Å"}, "lowest_mixture_of_other_formulas": [{"formula": "Rb3NpF8", "space_group": "I4/mmm", "share_of_atoms": 0.5, "formation_energy_eV_per_atom": -3.351, "structure_is_from": "Alexandria"}, {"formula": "Cs2RbNpF8", "space_group": "I-4m2", "share_of_atoms": 0.5, "formation_energy_eV_per_atom": -3.342, "structure_is_from": "Alexandria"}], "energy_above_that_mixture_meV_per_atom": 6}, "notes_on_the_results": {"notes": ["The lowest orders that were compared lie within 1 meV per magnetic atom of each other, so in this method the crystal would order only below about 10 K, if at all, unless other pairs of spins couple more strongly.", "The magnetic order is undecided, since the lowest states are too close to rank with confidence.", "Occupations of the f shells' natural orbitals, out of 1 for each spin, with U = 1 eV on Np: Np, majority 0.99 × 2, 0.19, 0.15 × 2, 0.11 × 2 and minority 0.18, 0.12 × 2, 0.10, 0.07, 0.05 × 2. These 5f orbitals are found without spin–orbit coupling, which would mix them, so the real states are combinations of them.", "The electrons with a U may settle in several states, and this is the lowest that a search found in this cell.", "The band gap is direct, at Γ. Both edges of the gap belong to the majority spin. The valence bands are as high at the zone-boundary point k = (0.5, 0.5, 0), to within 0.01 eV. Here k is in the reciprocal axes of the conventional cell."]}, "run_times": {"relaxation_and_ground_state": ["The learned potential PET-OMat, first guess at the structure, which DFT may not use (12 atoms): 12 s on 4 vCPUs (Intel Xeon).", "r²SCAN+U single point, 12 runs: from 12 s (12 atoms, 36 k-points, light settings) to 66 s (12 atoms, 144 k-points, spin-polarised) on 4 vCPUs (Intel Xeon), summing to 6.7 min.", "r²SCAN+U single point, 3 runs (spin-polarised): from 14 s (12 atoms, 36 k-points) to 32 s (24 atoms, 72 k-points) on 16 vCPUs (Intel Xeon), summing to 60 s.", "r²SCAN+U search for the lowest filling of the orbitals, 2 runs (12 atoms, 16 k-points, spin-polarised, light settings): 8 to 57 s each on 4 vCPUs (Intel Xeon).", "r²SCAN+U relaxation (12 atoms, 36 k-points, spin-polarised, 4 steps): 1.8 min on 4 vCPUs (Intel Xeon).", "r²SCAN+U single point with band energies (12 atoms, 144 k-points, bands at 51 k-points, spin-polarised): 32 s on 16 vCPUs (Intel Xeon).", "r²SCAN+U single point with band energies, 2 runs (12 atoms, spin-polarised): 55 s (32 k-points, bands at 11 k-points) and 57 s (144 k-points, bands at 14 k-points) on 4 vCPUs (Intel Xeon).", "r²SCAN+U+SOC single point with band energies (12 atoms, 32 k-points, bands at 11 k-points): 38 s on 16 vCPUs (Intel Xeon).", "Together these used 81 vCPU-minutes."]}}